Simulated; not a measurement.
{"formula": "Mg5FeRh6", "space_group": "Immm", "property": "plasma frequency and Fermi velocity", "method": {"name": "r²SCAN", "program": "The DFT code and BoltzTraP2 26.3.1", "known_error": "In our tests on 28 metals, its plasma frequencies missed the measured ones by 13% in the median and were mostly too high, most of all in the magnets Fe and FeSn, at 1.7 and 2.6 times the measured."}, "notes": ["The sums over the Fermi surface are at 300 K, without spin–orbit coupling. The plasma frequency is Drude's, unscreened. All electrons are taken to have one mean free path λ, which isn't calculated. Correlations that make electrons heavier are left out.", "These are the figures of the magnetic order that is given, and can change much with that order.", "The remaining notes are on the crystal's structure and ground state.", "r²SCAN puts the magnetic metals Cr, Fe and Co too low in energy beside many of their compounds, so one that has been made can seem unstable, most of all where that element is among its competing phases.", "r²SCAN can give a metal moments that are too large, or that the real one lacks, and can choose the wrong order."], "caution": "Some of these results are doubtful; see the notes after them.", "values": {"plasma_frequency_eV": 4.5, "rms_fermi_velocity_1e5_m_per_s": 4.85, "resistivity_times_mean_free_path_1e-16_ohm_m2": 12.6, "lowest_plasma_frequency_eV": 4.33, "highest_plasma_frequency_eV": 4.75, "resistivity_times_mean_free_path_along_best_axis_1e-16_ohm_m2": 11.1, "resistivity_times_mean_free_path_along_worst_axis_1e-16_ohm_m2": 13.8}, "structure": {"cell": {"a": 4.336, "b": 6.141, "c": 13.02}, "sites": [["Mg", "2a", 0, 0, 0], ["Mg", "4i", 0, 0, 0.3302], ["Mg", "4j", 0.5, 0, 0.166], ["Fe", "2d", 0.5, 0, 0.5], ["Rh", "4h", 0, 0.2381, 0.5], ["Rh", "8l", 0, 0.256, 0.1621]], "relaxed_in": "r²SCAN", "starting_structure": "a calculated one from the Alexandria database"}, "ground_state": {"method": "r²SCAN", "program": "dft", "energy_above_hull_meV_per_atom": 4, "magnetic_order": "antiferromagnetic"}, "notes_on_the_results": {"notes": ["The plasma frequency is 4.75 eV along a, 4.41 along b and 4.33 along c, with a root mean square of 4.50. On their own k-mesh, these sums have 0.48 states per eV and atom at the Fermi level.", "The resistivity times λ is 11.1 × 10⁻¹⁶ Ω m² along a, 13.2 along c and 13.8 along b, with a harmonic mean of 12.6.", "A check of the slopes at some points suggests that the interpolation makes the plasma frequency about 3% too low."]}, "run_times": {"this_property": ["r²SCAN single point with band energies, 67 runs (24 atoms, 288 k-points, spin-polarised): from 74 s to 2.9 min (both of those: bands at 290 k-points) on 16 vCPUs, summing to 1.9 h.", "BoltzTraP2, band interpolation and Boltzmann transport, 4 runs (24 atoms): from 6 s (22 bands, 85 irreducible k-points) to 16 s (24 bands, 1,171 irreducible k-points) on 4 vCPUs (AMD EPYC), summing to 42 s.", "BoltzTraP2, band interpolation and Boltzmann transport, 2 runs (24 atoms, 24 bands): 84 s (3,596 irreducible k-points) and 5.7 min (10,432 irreducible k-points) on 32 vCPUs (AMD EPYC).", "Together these used 35 vCPU-hours."]}}